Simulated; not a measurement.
{"formula": "LiP7", "space_group": "I4_1/acd", "property": "band gap under pressure", "method": {"name": "r²SCAN, from cells of slightly less and more volume with the shape and atoms relaxed, at 0 K", "program": "dft", "known_error": "In our tests of r²SCAN on nine mostly stiff crystals without moments, the gap's dE/d ln V was on average 1.0 eV from the measured one and its dE/dP 7 meV per GPa, though a soft crystal's error per GPa can be many times that."}, "notes": ["The remaining notes are on the crystal's structure and ground state.", "The gap in r²SCAN is typically 20 to 30% too narrow, by our tests."], "values": {"gap_slope_with_pressure_meV_per_GPa": -68.0, "gap_slope_with_log_volume_eV": 1.46, "least_direct_gap_slope_with_log_volume_eV": 1.44, "hydrostatic_bulk_modulus_GPa": 21.5}, "structure": {"origin_choice": 2, "cell": {"a": 13.606, "c": 14.808}, "sites": [["Li", "16f", 0.1317, 0.3817, 0.125], ["P", "16e", 0.4608, 0, 0.25], ["P", "32g", 0.0603, 0.0629, 0.3516], ["P", "32g", 0.0772, 0.0791, 0.0779], ["P", "32g", 0.1783, 0.0454, 0.9648]], "relaxed_in": "r²SCAN", "starting_structure": "a calculated one from the Materials Project"}, "ground_state": {"method": "r²SCAN", "program": "dft", "energy_above_hull_meV_per_atom": 0, "band_gap_eV": 1.9, "magnetic_order": "none"}, "notes_on_the_results": {"notes": ["With 2% less and more volume (steps of 0.02 in ln V), and the shape and atoms relaxed, the pressure changes by +0.46 and −0.40 GPa, which is a bulk modulus of 21.5 GPa. Each 1% of volume changes a by 0.40% and c by 0.20%.", "The r²SCAN gap changes by −30 meV when squeezed and by +28 meV when stretched, so dE/d ln V is 1.46 eV and dE/dP is −68.0 meV per GPa.", "The least direct gap changes by −30 meV when squeezed and by +28 meV when stretched, so its dE/d ln V is 1.44 eV and its dE/dP is −67.3 meV per GPa."]}, "run_times": {"this_property": ["r²SCAN relaxation in a fixed cell, 7 runs (64 atoms, 3×3×3 k-mesh): from 15 s (1 step) to 35 s (5 steps) on 16 vCPUs (AMD EPYC), summing to 2.7 min.", "r²SCAN single point with band energies, 3 runs (64 atoms, 2×2×2 k-mesh, bands at 14 k-points): 17 to 20 s each on 16 vCPUs (AMD EPYC), summing to 55 s.", "Together these used 58 vCPU-minutes."]}}